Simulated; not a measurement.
{"formula": "TiWZn", "space_group": "P4/nmm", "property": "orbital make-up of the electronic states", "method": {"name": "r²SCAN, with Löwdin's projections of the states", "program": "our DFT code", "known_error": "In our tests on 61 crystals, our DFT code and VASP agreed within 0.05 eV on a centre and 1 point on a share nine times in ten, but another choice of orbitals often changes a share by 10 to 60% of itself, and typically moves a centre by 0.1 eV, or by 0.3 for an early metal's d and 0.7 for a metal's p."}, "notes": ["Our DFT code projects the states on free atoms' orbitals, made orthogonal by Löwdin's method, and our own script averages over energy, so counts and shares are approximate.", "A shell's centre is the mean energy of the middle 80% of its filled states, over all its element's atoms, and its marks are the means around their 10% and 90% points. Its count includes its share of the bonds, so a formally empty shell has one too.", "In our tests against measurement (in arXiv:1505.05245 and arXiv:2007.11150), r²SCAN put the d states of Zn and Cd 1.6 to 3.2 eV too high.", "Energies are from the Fermi level, and states are counted down to −17 eV. A shell may have gaps between its marks, so its centre is a mean and needn't be a level. Weight in a distant band can pull a mark far out, and the centre too.", "Densities of states are of both spins, and are converged to about 5%, except beside narrow peaks and in dips. Those at the Fermi level are averaged over about 0.1 eV, so beside a steep edge they take in its tail.", "The rest of the states lies in shells that aren't named, such as most elements' outer s, or in no orbital, as between the atoms. Most metals' empty p shells aren't projected on, so their neighbours' counts and shares take in part of that weight.", "These states are calculated without spin–orbit coupling, which would split W 5d."], "structure": {"origin_choice": 2, "cell": {"a": 3.138, "c": 9.548}, "sites": [["Ti", "2c", 0.25, 0.25, 0.2458], ["W", "2c", 0.25, 0.25, 0.9192], ["Zn", "2c", 0.25, 0.25, 0.572]], "relaxed_in": "r²SCAN", "starting_structure": "a calculated one from the Alexandria database"}, "values": {"filled_shells": {"Ti 3d": {"electrons_per_atom": 3.0, "centre_eV": -1.96, "lower_mark_eV": -4.3, "upper_mark_eV": -0.4}, "W 5d": {"electrons_per_atom": 5.0, "centre_eV": -2.72, "lower_mark_eV": -4.7, "upper_mark_eV": -1.1}, "Zn 3d": {"electrons_per_atom": 10.0, "centre_eV": -7.87, "lower_mark_eV": -8.4, "upper_mark_eV": -7.4}}, "states_at_the_fermi_level_per_eV_per_atom": 0.68, "mean_states_per_eV_per_atom_in_ranges_from_the_fermi_level": {"−1.5 to 0 eV": 0.63, "−0.3 to 0 eV": 0.43, "0 to 0.3 eV": 0.98, "0 to 1.5 eV": 0.87}, "shares_at_the_fermi_level_percent": {"Ti 3d": 65, "W 5d": 13, "Zn 3d": 1, "the rest": 20}, "states_at_the_fermi_level_per_eV_per_atom_of_its_element": {"Ti 3d": 1.33, "W 5d": 0.27, "Zn 3d": 0.021}}, "ground_state": {"method": "r²SCAN", "program": "our DFT code", "energy_above_hull_meV_per_atom": 135, "magnetic_order": "none"}, "notes_on_the_results": {"notes": ["Within 1.5 eV of the Fermi level the density of states, per eV and atom and averaged over about 0.1 eV, is highest (1.65) at +0.35 eV. It stays above half of that from +0.08 to +0.88 eV. Within 1.5 eV of the Fermi level it is lowest (0.29) at the upper end of that range."]}, "run_times": {"this_property": ["Our DFT code, r²SCAN single point with density of states (6 atoms, 484 k-points, 3,087-point k-mesh for the density of states): 40 s on 4 vCPUs (Intel Xeon)."]}}